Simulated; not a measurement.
{"formula": "CsYbS2", "space_group": "P6_3/mmc", "property": "relaxed structure and formation energy", "method": {"name": "r²SCAN+rVV10", "program": "our DFT code", "known_error": "On compounds with a large volume per atom in our tests, it missed measured formation enthalpies by 0.06 eV per atom and volumes by 1.7% on average."}, "notes": ["A learned potential took the relaxation's first steps, and DFT finished it. No distortion of lower symmetry was looked for, except any that an order of spins or orbitals brings, so the crystal may be unstable against one.", "The values with spin–orbit coupling rest on a further run, with no atom moved and the spins started along c. All the others leave it out. In our tests on six compounds, our DFT code and VASP differed by 0.01 eV per atom on average in the coupling's effect on the formation energy.", "The hull is built from a list of measured and predicted phases of these elements, in the same method. Most of those were relaxed by a learned potential and then loosely by DFT, which in a few left the potential's cell as it was.", "The formation energy is relative to bcc Cs, fcc Yb and orthorhombic S₈.", "r²SCAN binds trivalent Yb too weakly, by about 0.6 eV for each Yb atom beyond its usual error, and divalent YbCl₂ by 0.4, in our tests against measurement. It also puts Yb's filled 4f levels too high, which narrows the gap of a compound of divalent Yb or closes it.", "r²SCAN+rVV10 can give a metal moments that are too large, or that the real one lacks, and can choose the wrong order."], "caution": "Some of these results are doubtful; see the notes after them.", "structure": {"cell": {"a": 4.035, "c": 15.827}, "sites": [["Cs", "2c", "1/3", "2/3", 0.25], ["Yb", "2a", 0, 0, 0], ["S", "4f", "1/3", "2/3", 0.5895]], "relaxed_in": "r²SCAN+rVV10", "before_relaxation": {"source": "a calculated one from the Materials Project", "space_group": "P6_3/mmc", "cell": {"a": 4.246, "c": 15.719}, "sites": [["Cs", "2c", "1/3", "2/3", 0.25], ["Yb", "2a", 0, 0, 0], ["S", "4f", "1/3", "2/3", 0.5903]]}}, "values": {"formation_energy_eV_per_atom": -1.938, "energy_above_hull_meV_per_atom": 0, "cohesive_energy_eV_per_atom": 4.23, "band_gap_eV": 0.0, "states_at_fermi_level_per_eV_per_atom": 0.42, "unenhanced_sommerfeld_coefficient_mJ_per_K2_per_mol_of_atoms": 0.99, "density_g_per_cm3": 5.51, "volume_Å3_per_atom": 27.89, "magnetic_order": "antiferromagnetic", "kind_of_order_is_decided_in_this_method": true, "net_moment_μB_per_formula_unit": 0.0, "formation_energy_with_spin_orbit_eV_per_atom": -1.961, "band_gap_with_spin_orbit_eV": 0.0, "states_at_fermi_level_with_spin_orbit_per_eV_per_atom": 0.47, "dimensions_of_bonding": 3, "is_polar": false, "nearest_neighbours_Å": {"Yb–S": 2.73, "Cs–S": 3.45}, "neighbours": {"Cs": "6 S at 3.45 Å [distorted CsS₆ trigonal prism]", "Yb": "6 S at 2.73 Å [YbS₆ octahedron, angles 85 to 95°]", "S": "3 Yb at 2.73 Å and 3 Cs at 3.45 Å"}, "lowest_mixture_of_other_formulas": [{"formula": "CsYb3S4", "space_group": "P6_3/mmc", "share_of_atoms": 0.667, "formation_energy_eV_per_atom": -2.295, "structure_is_by_analogy": true}, {"formula": "Cs2S2", "space_group": "Pbam", "share_of_atoms": 0.333, "formation_energy_eV_per_atom": -1.16, "structure_is_by_analogy": true}], "energy_above_that_mixture_meV_per_atom": -21}, "notes_on_the_results": {"notes": ["The states at the Fermi level are averaged over about 0.1 eV. Its bands overlap so little that this average may be what gives it most of them, so they and the Sommerfeld coefficient are only rough.", "Through its 6 S, Yb shares edges with 6 Yb. That count leaves out Cs.", "The Cs₂S₂ in the mixture lies 13 meV per atom below a measured form, which is in space group Immm (COD 1529661).", "Another structure of this formula, one from the Materials Project in space group R-3m, lies 3 meV per atom above the crystal, which counts as a tie, and has nearly the same volume.", "The relaxed crystal is itself among the listed phases, one from the Materials Project, and the Materials Project or the COD lists a sample in its space group.", "Any gap is under 0.05 eV, as the valence and conduction bands touch or nearly do. They are at most 0.01 eV apart.", "With an open 4f shell on Yb, the crystal may really have a gap: in our tests r²SCAN left none in NaYbS₂, to which HSE06 gave 2.2 eV."]}, "run_times": {"relaxation_and_ground_state": ["Our DFT code, r²SCAN+rVV10 single point, 10 runs (8 atoms): from 11 s (243 k-points, light settings) to 59 s (243 k-points, spin-polarised, light settings) on 4 vCPUs (AMD EPYC), summing to 6.8 min.", "Our DFT code, r²SCAN+rVV10 single point, 11 runs (spin-polarised): from 16 s (8 atoms, 432 k-points, light settings) to 2.0 min (16 atoms, 288 k-points) on 16 vCPUs (AMD EPYC), summing to 11 min.", "Our DFT code, r²SCAN+rVV10 relaxation (8 atoms, 243 k-points, spin-polarised, 6 steps): 89 s on 16 vCPUs (AMD EPYC).", "Our DFT code, r²SCAN+rVV10 single point with band energies (16 atoms, 288 k-points, bands at 126 k-points, spin-polarised): 2.4 min on 16 vCPUs (AMD EPYC).", "Our DFT code, r²SCAN+rVV10 single point with density of states (16 atoms, 64 k-points, 512-point k-mesh for the density of states, spin-polarised): 61 s on 16 vCPUs (AMD EPYC).", "Our DFT code, r²SCAN+rVV10+SOC single point with density of states (16 atoms, 64 k-points, 512-point k-mesh for the density of states): 12 min on 16 vCPUs (AMD EPYC).", "Together these used 7.9 vCPU-hours."]}}